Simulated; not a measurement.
{"formula": "GaO(OH)", "space_group": "Pmn2_1", "property": "effective masses", "method": {"name": "r²SCAN without spin–orbit coupling or phonons, as the bare bands' conductivity masses, averaged over each edge's carriers at 300 K", "program": "The DFT code and BoltzTraP2 26.3.1", "known_error": "In our tests against HSE06 with spin–orbit coupling, r²SCAN's mean masses were 8% off for the electrons of 12 semiconductors and 13% off for the holes of nine, which were mostly too light."}, "notes": ["A carrier's mass is the harmonic mean over directions.", "The distance to the next band is the least at one k-point, among the states within 0.1 eV of the edge.", "Coordinates of k are in the reciprocal axes of the conventional cell.", "The remaining notes are on the crystal's structure and ground state.", "A real form can lie above another if it is made at high pressure or temperature. DFT can also misrank two forms, as r²SCAN puts rutile above anatase, and hcp Co above bcc.", "The gap in r²SCAN is typically 20 to 30% too narrow, by our tests."], "caution": "Some of these results are doubtful; see the notes after them.", "structure": {"cell": {"a": 2.958, "b": 4.346, "c": 4.905}, "sites": [["Ga", "2a", 0, 0.2216, 0], ["O", "2a", 0, 0.0068, 0.3473], ["O", "2a", 0, 0.4983, 0.642], ["H", "2a", 0, 0.3117, 0.5184]], "relaxed_in": "r²SCAN", "starting_structure": "a calculated one from the Materials Project"}, "values": {"electron_mass_mₑ": 0.32, "electron_masses_by_direction_mₑ": {"along a": 0.3, "along c": 0.31, "along b": 0.35}, "electron_density_of_states_mass_mₑ": 0.31, "effective_density_of_conduction_states_at_300_K_per_cm3": 4.4e+18, "conduction_bottom_at": "Γ", "distance_to_the_next_conduction_band_eV": 4.37, "hole_mass_mₑ": 2.9, "hole_masses_by_direction_mₑ": {"along c": 1.3, "along a": 6.0, "along b": 12}, "hole_density_of_states_mass_mₑ": 6.9, "effective_density_of_valence_states_at_300_K_per_cm3": 4.5e+20, "valence_top_at": "near k = (0.04, 0.5, 0)", "distance_to_the_next_valence_band_eV": 0.15}, "ground_state": {"method": "r²SCAN", "program": "dft", "energy_above_hull_meV_per_atom": 14, "magnetic_order": "none"}, "notes_on_the_results": {"notes": ["HSE06 puts the valence top at Γ, so the holes' masses may differ from these.", "The remaining notes are on the crystal's structure and ground state.", "The crystal lies 14 meV per atom above another structure of this formula, a measured one (COD 2106422) in space group Pnma."]}, "run_times": {"this_property": ["r²SCAN single point with band energies, 6 runs (8 atoms, 144 k-points): from 5 s (bands at 1 k-point) to 11 s (bands at 320 k-points) on 4 vCPUs (AMD EPYC), summing to 56 s.", "BoltzTraP2, band interpolation and Boltzmann transport (8 atoms, 5 bands, 638 irreducible k-points): 15 s on 4 vCPUs (AMD EPYC).", "Together these used 4.7 vCPU-minutes."]}}